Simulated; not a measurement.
{"formula": "Li3Sr2NbN4", "space_group": "Pnnm", "property": "large polarons", "method": {"name": "r²SCAN, by Fröhlich's model and Feynman's solution of it, from the band masses, the Born charges and the vibrations at Γ", "program": "dft", "known_error": "In our tests on six simple semiconductors and halides, the electrons' coupling lay within 20% of the value that follows from measurements in five (listed by Devreese, arXiv:cond-mat/0004497) and was half of it in CuCl (whose measured phonon we took from memory), and holes, edges of d or f bands and compounds of Pb, Bi or Po weren't tested."}, "notes": ["Masses are in electron masses, at the polar phonons' energy from each band edge, and α is the Fröhlich coupling. The model leaves out short-range forces, which can trap a carrier whatever its α.", "Here k is in the reciprocal vectors of the cell that is given.", "The remaining notes are on the crystal's structure and ground state.", "The gap in r²SCAN is typically 20 to 30% too narrow, by our tests."], "structure": {"cell": {"a": 8.688, "b": 8.96, "c": 6.982}, "sites": [["Li", "4g", 0.2036, 0.4208, 0], ["Li", "8h", 0.0198, 0.3658, 0.2397], ["Sr", "4e", 0, 0, 0.2602], ["Sr", "4g", 0.2403, 0.7518, 0], ["Nb", "4g", 0.2864, 0.1368, 0], ["N", "4g", 0.0743, 0.2211, 0], ["N", "4g", 0.4538, 0.2822, 0], ["N", "8h", 0.1975, 0.5189, 0.2649]], "relaxed_in": "r²SCAN", "starting_structure": "a calculated one from the Materials Project"}, "values": {"electron_frohlich_coupling": 2.11, "electron_polaron_binding_meV": 106, "electron_polaron_mass_m_e": 1.4, "hole_frohlich_coupling": null, "hole_polaron_binding_meV": null, "hole_polaron_mass_m_e": null, "mean_longitudinal_polar_phonon_meV": 49}, "ground_state": {"method": "r²SCAN", "program": "dft", "energy_above_hull_meV_per_atom": 0, "magnetic_order": "none"}, "notes_on_the_results": {"notes": ["ε∞ is 5.23 and ε₀ is 16.5, and 1/ε∞ − 1/ε₀, as a mean over directions, is 0.130. The longitudinal polar modes that screen most lie between 17 and 94 meV. One mean stands for them only roughly.", "Electrons, at a point near k = (0.37, 0, 0): the conductivity mass is 0.90, and α uses ⟨√m⟩² = 0.83. Summed over the polar modes, α is 2.11, and with a mean phonon of 49 meV the length √(ħ/2mω) is 9.7 Å. The polaron is bound by 106 meV, and its mass is 1.4.", "Holes, at a point near k = (0.33, 0, 0): the conductivity mass is 1.9, and α uses ⟨√m⟩² = 2.3, over 2 bands. Summed over the polar modes, α is 3.41, and with a mean phonon of 50 meV the length √(ħ/2mω) is 5.7 Å. The polaron is bound by 180 meV, and its mass is 6.3. With the band's anisotropy, the coupling adds to the polaron's mass, to first order, as α = 5.18 would in a round band. The bands' mixing, which is left out, would make the polaron heavier. By direction and band, the masses run from about 0.67 to 22 or more, so one mass stands for them only roughly. So heavy a carrier, with so short a length, may really be a small polaron, which this model doesn't describe. The band is no ellipsoid, and by a rough estimate its warping could change the polaron's mass by over a fifth. None of these numbers for the holes counts as a value, since in r²SCAN another valley, or a flat stretch of the band, lies within 0.05 eV of their edge, and the model leaves that out.", "Each band within 0.12 eV of an edge is calculated out to 0.4 Å⁻¹ from it, and interpolated smoothly between the calculated directions. The conductivity mass is from the carriers' mean squared speed in those bands, by Boltzmann's weights. Their kT is set to two fifths of the phonons' energy, so that a parabolic band's current would be carried at that energy.", "For the coupling and the range of masses, a band is taken as a parabola in each direction, which understates α and the polaron's mass where it flattens further out. Where it doesn't reach the phonons' energy, the parabola is fitted where it comes nearest to that, and is rough. In the coupling, a split-off band counts by its Boltzmann factor at 300 K, or is left out if it's over 0.04 eV away and flat in some direction. A polaron's mass is the conductivity mass times the factor that Feynman's whole solution gives for the ellipsoid that best fits its band."]}, "run_times": {"this_property": ["r²SCAN DFPT Γ-point phonons, permittivity and Born charges with their ground state (40 atoms, 36 k-points, further k-points of its own for the field's response): 3.6 min on 16 vCPUs (Intel Xeon).", "r²SCAN single point with band energies, 2 runs (40 atoms, 16 k-points, bands at 98 k-points): 33 to 63 s each on 16 vCPUs (Intel Xeon).", "Together these used 83 vCPU-minutes."]}}